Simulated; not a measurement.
{"formula": "Mg6Sn2N", "space_group": "Fm-3m", "property": "optical response and colour of a metal", "method": {"name": "r²SCAN", "program": "dft", "known_error": "In our tests on 21 metals, its reflectance near 633 nm missed the measured one by 4 percentage points in the median, but by 19 to 28 in copper, TiN and AuAl₂, and in an earlier test by 38 in VN."}, "notes": ["The spectrum is that of independent particles, without local fields or spin–orbit coupling. The free electrons' damping isn't calculated, but taken as 0.1 eV. The transitions between bands are smeared by 0.1 eV, and their lifetimes, which would smooth peaks and dips, are left out.", "A reflectance is a flat surface's at normal incidence, and the colour is that of its mirror reflection in daylight. They and ε are means over polarisations. The film is free-standing and has that mean ε, and the sunlight is AM1.5G. The sphere is far smaller than the wavelength, and a value for a range is a mean over photon energy. The dip is the lowest clear local minimum from 390 to 750 nm, and its place is only rough.", "The lowest plasmon is taken as the first energy at which ε₁ rises through zero with an ε₂ under 2, or under 5 if that zero is sharp. The strongest peak of energy loss can lie far higher. Over 8 eV ε₁ often grazes zero, so the plasmon can be many eV wide, and another zero could have counted. Its energy hasn't been tested against measurement."], "values": {"unscreened_plasma_energy_of_free_electrons_eV": 3.49, "lowest_plasmon_eV": 13.19, "interband_onset_eV": null, "reflectance_percent": {"450 nm": 61, "550 nm": 58, "633 nm": 56, "650 nm": 58}, "permittivity_at_633_nm": {"ε1": 5.9, "ε2": 28}, "dip_in_reflectance": {"wavelength_nm": 620, "reflectance_percent": 56}, "interband_ε2": {"0.5 eV": 36, "0.75 eV": 9.4, "1 eV": 3.9, "1.25 eV": 13, "1.5 eV": 18, "2 eV": 27, "3 eV": 22, "5 eV": 4.6}, "colour_CIELAB": {"L*": 81, "a*": -2, "b*": -3, "C*": 3}, "sunlight_absorbed_by_an_opaque_piece_percent": 44, "daylight_through_a_10_nm_film_percent": 14, "absorption_of_a_small_sphere_in_water_um2_per_um3": {"400 to 700 nm": 9.8, "700 to 1350 nm": 3.7}, "mean_interband_ε2_from_800_to_2500_nm": 13}, "structure": {"cell": {"a": 8.819}, "sites": [["Mg", "24e", 0.2429, 0, 0], ["Sn", "8c", 0.25, 0.25, 0.25], ["N", "4a", 0, 0, 0]], "relaxed_in": "r²SCAN", "starting_structure": "a calculated one from the Alexandria database"}, "ground_state": {"method": "r²SCAN", "program": "dft", "energy_above_hull_meV_per_atom": 53, "magnetic_order": "none"}, "notes_on_the_results": {"notes": ["The mean ε₁ first rises through zero at 0.94 eV, but with an ε₂ of 5.9 that is too damped to count as a plasmon. The lowest zero that is sharp, or has little loss, is the plasmon at 13.19 eV.", "Up to 8 eV, the mean ε₂ of the transitions between bands has a local peak of 36 at 1.8 eV. It is already over 1 at 0.3 eV, the lowest energy that is looked at, so no onset is given. A clear window, in which it stays under 1 just above the plasmon, is looked for only where the plasmon lies under 5 eV.", "Between 0.5 and 5 eV, a small sphere of it in water absorbs with its most prominent peak at 0.91 eV, where its cross-section for each volume is 15 μm² per μm³ and ε is −2.7 + 6.5i. By 5 eV that cross-section has risen further, to 80. The sphere's plasmon needs ε₁ near −3.5 and a small ε₂."]}, "run_times": {"this_property": ["r²SCAN single point with independent-particle optics (9 atoms, 7×7×7 k-mesh, 97 bands, k·p interpolation between the k-points): 24 s on 4 vCPUs (AMD EPYC)."]}}